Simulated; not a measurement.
{"formula": "Ag2InGaTe2Se2", "space_group": "C2", "property": "a calculation that gave no result", "of": {"calculation": "a switching path"}, "method": {"name": "a switching path, for the crystal as relaxed in r²SCAN+rVV10", "program": "The DFT code for the ground state"}, "notes": ["The remaining notes are on the crystal's structure and ground state.", "r²SCAN+rVV10 puts Cu's and Ag's filled d levels too high, so such a compound's gap is typically 0.6 to 1.1 eV too narrow, and can close.", "With spin–orbit coupling a gap in r²SCAN+rVV10 is usually too narrow, so it needn't be nearer the real one than the gap without."], "structure": {"cell": {"a": 8.83, "b": 11.851, "c": 6.151, "beta": 134.28}, "sites": [["Ag", "2a", 0, 0, 0], ["Ag", "2b", 0, 0.7795, 0.5], ["In", "2a", 0, 0.5123, 0], ["Ga", "2b", 0, 0.2735, 0.5], ["Te", "4c", 0.2356, 0.1477, 0.4864], ["Se", "4c", 0.225, 0.3864, 0.9617]], "relaxed_in": "r²SCAN+rVV10", "starting_structure": "a calculated one from the Materials Project"}, "ground_state": {"method": "r²SCAN+rVV10", "program": "dft", "energy_above_hull_meV_per_atom": 24, "magnetic_order": "none"}, "notes_on_the_results": {"notes": ["The polarisation would be the change from a reference, a non-polar structure halfway to the reversed crystal, and each one that DFT was given couldn't be relaxed, or changed too far as it relaxed. The search found only far references, which take a large shear, or a shift of over 1.2 Å for some atom or 0.56 Å as a root mean square. A real crystal may well not switch by so long a route. Of six far references that were found, DFT was given only the nearest two."]}, "run_times": {"this_calculation": ["The learned potential PET-OMat, screening of polarisation-switching paths (8 atoms, 6 paths): 17 s on 4 vCPUs (Intel Xeon).", "r²SCAN+rVV10 relaxation, 2 runs (8 atoms, 75 k-points, 12 steps): 44 to 52 s each on 4 vCPUs (AMD EPYC).", "r²SCAN+rVV10 relaxation, 4 runs (8 atoms): from 13 s (432 k-points, 4 steps) to 21 s (200 k-points, 7 steps) on 16 vCPUs (AMD EPYC), summing to 68 s.", "r²SCAN+rVV10 single point, 2 runs (8 atoms, 432 k-points): 26 to 27 s each on 4 vCPUs (AMD EPYC).", "Together these used 29 vCPU-minutes."]}}